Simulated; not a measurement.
{"formula": "Y4AgSeS2", "space_group": "P2/m", "property": "orbital make-up of the electronic states", "method": {"name": "r²SCAN, with Löwdin's projections of the states", "program": "our DFT code", "known_error": "In our tests on 61 crystals, our DFT code and VASP agreed within 0.05 eV on a centre and 1 point on a share nine times in ten, but another choice of orbitals often changes a share by 10 to 60% of itself, and typically moves a centre by 0.1 eV, or by 0.3 for an early metal's d and 0.7 for a metal's p."}, "notes": ["Our DFT code projects the states on free atoms' orbitals, made orthogonal by Löwdin's method, and our own script averages over energy, so counts and shares are approximate.", "A shell's centre is the mean energy of the middle 80% of its filled states, over all its element's atoms, and its marks are the means around their 10% and 90% points. Its count includes its share of the bonds, so a formally empty shell has one too.", "Energies are from the Fermi level, and states are counted down to −12 eV, or −17 for Y 4d, Se 4p and S 3p. A shell may have gaps between its marks, so its centre is a mean and needn't be a level. Weight in a distant band can pull a mark far out, and the centre too.", "Densities of states are of both spins, and are converged to about 5%, except beside narrow peaks and in dips. Those at the Fermi level are averaged over about 0.1 eV, so beside a steep edge they take in its tail.", "The rest of the states lies in shells that aren't named, such as most elements' outer s, or in no orbital, as between the atoms. Most metals' empty p shells aren't projected on, so their neighbours' counts and shares take in part of that weight.", "The d shell of Y is wide enough to take in part of the neighbours' states, so its weight in the filled states and at the Fermi level can be too high.", "These states are calculated without spin–orbit coupling, which would split Se 4p."], "values": {"filled_shells": {"Ag 4d": {"electrons_per_atom": 9.7, "centre_eV": -5.61, "lower_mark_eV": -5.9, "upper_mark_eV": -5.1}, "Y 4d": {"electrons_per_atom": 2.2, "centre_eV": -3.06, "lower_mark_eV": null, "upper_mark_eV": -0.3}, "Se 4p": {"electrons_per_atom": 4.6, "centre_eV": -4.74, "lower_mark_eV": -6.0, "upper_mark_eV": -3.8}, "S 3p": {"electrons_per_atom": 4.6, "centre_eV": -5.33, "lower_mark_eV": -6.3, "upper_mark_eV": -4.4}}, "states_at_the_fermi_level_per_eV_per_atom": 0.61, "mean_states_per_eV_per_atom_in_ranges_from_the_fermi_level": {"−1.5 to 0 eV": 0.42, "−0.3 to 0 eV": 0.54, "0 to 0.3 eV": 0.48, "0 to 1.5 eV": 0.55}, "shares_at_the_fermi_level_percent": {"Y 4d": 76, "S 3p": 4, "Se 4p": 2, "Ag 4d": 1, "the rest": 17}, "states_at_the_fermi_level_per_eV_per_atom_of_its_element": {"Ag 4d": 0.049, "Y 4d": 0.93, "Se 4p": 0.1, "S 3p": 0.1}}, "structure": {"cell": {"a": 6.952, "b": 3.964, "c": 7.056, "beta": 108.8}, "sites": [["Ag", "1a", 0, 0, 0], ["Y", "2m", 0.245, 0, 0.7337], ["Y", "2n", 0.2567, 0.5, 0.2656], ["Se", "1e", 0.5, 0.5, 0], ["S", "1f", 0, 0.5, 0.5], ["S", "1g", 0.5, 0, 0.5]], "relaxed_in": "r²SCAN", "starting_structure": "a calculated one from the Alexandria database"}, "ground_state": {"method": "r²SCAN", "program": "our DFT code", "energy_above_hull_meV_per_atom": 54, "magnetic_order": "none"}, "notes_on_the_results": {"notes": ["Part of Y 4d lies far down, among the s bands, which pull its lower mark down to −9.1 eV, so that isn't given as a value.", "Within 1.5 eV of the Fermi level the density of states, per eV and atom and averaged over about 0.1 eV, is highest (0.65) at +1.30 eV. Unaveraged, it is under 0.002, as in a gap or a very light band, from about −2.67 to −1.32 eV."]}, "run_times": {"this_property": ["Our DFT code, r²SCAN single point with density of states (8 atoms, 324 k-points, 1,700-point k-mesh for the density of states): 36 s on 16 vCPUs (AMD EPYC)."]}}